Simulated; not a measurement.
{"formula": "AuAsF6", "space_group": "Ia-3", "property": "band gap under pressure", "method": {"name": "r²SCAN, from cells of slightly less and more volume with the shape and atoms relaxed, at 0 K", "program": "dft", "known_error": "In our tests of r²SCAN on nine mostly stiff crystals without moments, the gap's dE/d ln V was on average 1.0 eV from the measured one and its dE/dP 7 meV per GPa, though a soft crystal's error per GPa can be many times that."}, "notes": ["The slopes leave out spin–orbit coupling, which can change them.", "The remaining notes are on the crystal's structure and ground state.", "With spin–orbit coupling a gap in r²SCAN is usually too narrow, so it needn't be nearer the real one than the gap without."], "caution": "The crystal's structure or ground state is in some doubt; see the notes after the results.", "values": {"gap_slope_with_pressure_meV_per_GPa": -43.0, "gap_slope_with_log_volume_eV": 1.75, "least_direct_gap_slope_with_log_volume_eV": 1.75, "hydrostatic_bulk_modulus_GPa": 40.8}, "structure": {"cell": {"a": 9.504}, "sites": [["Au", "8a", 0, 0, 0], ["As", "8b", 0.25, 0.25, 0.25], ["F", "48e", 0.1116, 0.1443, 0.3084]], "relaxed_in": "r²SCAN", "starting_structure": "a calculated one from the Open Quantum Materials Database"}, "ground_state": {"method": "r²SCAN", "program": "dft", "energy_above_hull_meV_per_atom": 63, "band_gap_eV": 1.08, "band_gap_with_spin_orbit_eV": 0.6, "magnetic_order": "none"}, "notes_on_the_results": {"notes": ["With 2% less and more volume (steps of 0.02 in ln V), and the shape and atoms relaxed, the pressure changes by +0.87 and −0.76 GPa, which is a bulk modulus of 40.8 GPa.", "The r²SCAN gap changes by −34 meV when squeezed and by +36 meV when stretched, so dE/d ln V is 1.75 eV and dE/dP is −43.0 meV per GPa.", "The gap stays direct, so the least direct gap has nearly the same slope.", "The remaining notes are on the crystal's structure and ground state.", "The ground state's band edges weren't searched for again with spin–orbit coupling, so its gap with that may be too wide.", "In our tests on compounds of Rh, Ir, Pd, Pt or Au with oxygen or a halogen, so narrow a gap in r²SCAN was typically 45 to 65% narrower than HSE06's, which may itself be too wide."]}, "run_times": {"this_property": ["r²SCAN relaxation in a fixed cell, 3 runs (32 atoms, 5×5×5 k-mesh): from 9 s (1 step) to 18 s (4 steps) on 16 vCPUs (AMD EPYC), summing to 42 s.", "r²SCAN single point with band energies, 3 runs (32 atoms, 3×3×3 k-mesh, bands at 8 k-points): 16 s each on 4 vCPUs (AMD EPYC), summing to 48 s.", "Together these used 14 vCPU-minutes."]}}